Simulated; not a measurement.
{"formula": "Pd8Ga2Te", "space_group": "Immm", "property": "relaxed structure and formation energy", "method": {"name": "r²SCAN", "program": "dft", "known_error": "On alloys and other crystals with few anions or none in our tests, it missed measured formation enthalpies by 0.05 eV per atom and volumes by 1.5% on average. Its competing phases and elements may have used any of our builds. Put on one zero, their energies agreed within 0.13 meV per atom in nine of ten, but about one magnetic run in fifty ended in another state."}, "notes": ["A learned potential took the relaxation's first steps, and DFT finished it. No distortion of lower symmetry was looked for, except any that an order of spins or orbitals brings, so the crystal may be unstable against one.", "The values with spin–orbit coupling rest on a further run, with no atom moved. All the others leave it out.", "The hull is built from a list of measured and predicted phases of these elements, in the same method. Most of those were relaxed by a learned potential and then loosely by DFT, which in a few left the potential's cell as it was.", "In our tests the cohesive energies of 22 transition metals missed by 0.4 eV per atom on average, and a compound carries its elements' errors in proportion.", "The states at the Fermi level are averaged over about 0.1 eV.", "A label such as Pd1 counts that element's sites, in the structure's order."], "values": {"formation_energy_eV_per_atom": -0.414, "energy_above_hull_meV_per_atom": 50, "cohesive_energy_eV_per_atom": 4.12, "band_gap_eV": 0.0, "states_at_fermi_level_per_eV_per_atom": 0.37, "unenhanced_sommerfeld_coefficient_mJ_per_K2_per_mol_of_atoms": 0.88, "density_g_per_cm3": 10.73, "volume_Å3_per_atom": 15.73, "magnetic_order": "none", "formation_energy_with_spin_orbit_eV_per_atom": -0.407, "band_gap_with_spin_orbit_eV": 0.0, "states_at_fermi_level_with_spin_orbit_per_eV_per_atom": 0.38, "dimensions_of_bonding": 3, "is_polar": false, "nearest_neighbours_Å": {"Pd–Ga": 2.58, "Pd–Pd": 2.71, "Pd–Te": 2.75}, "neighbours": {"Pd1": "2 Ga at 2.59 Å, 7 Pd (1 at 2.73, 4 at 2.83 and 2 at 2.86 Å) and 2 Te at 2.97 Å", "Pd2": "8 Pd (2 at 2.71, 4 at 2.82 and 2 at 2.86 Å), 2 Te at 2.75 Å and 2 Ga at 2.83 Å", "Pd3": "3 Ga (2 at 2.58 and 1 at 2.70 Å), 8 Pd at 2.71 to 3.17 Å and 1 Te at 2.77 Å", "Ga": "10 Pd at 2.58 to 2.83 Å", "Te": "12 Pd (4 at 2.75, 4 at 2.77 and 4 at 2.97 Å) [TePd₁₂ cuboctahedron]"}, "lowest_mixture_of_other_formulas": [{"formula": "Pd13Ga5", "space_group": "C2/m", "share_of_atoms": 0.654, "formation_energy_eV_per_atom": -0.558, "structure_is_from": "the Materials Project"}, {"formula": "Pd5Te", "space_group": "C2/m", "share_of_atoms": 0.203, "formation_energy_eV_per_atom": -0.208, "structure_is_by_analogy": true}, {"formula": "Pd3Te2", "space_group": "R32", "share_of_atoms": 0.143, "formation_energy_eV_per_atom": -0.398, "structure_is_from": "OQMD"}], "energy_above_that_mixture_meV_per_atom": 50}, "structure": {"cell": {"a": 4.057, "b": 7.077, "c": 12.055}, "sites": [["Pd", "4g", 0, 0.3074, 0], ["Pd", "4i", 0, 0, 0.1541], ["Pd", "8l", 0, 0.2237, 0.337], ["Ga", "4j", 0.5, 0, 0.3175], ["Te", "2b", 0, 0.5, 0.5]], "relaxed_in": "r²SCAN", "before_relaxation": {"source": "a calculated one from the Alexandria database", "space_group": "Immm", "cell": {"a": 4.101, "b": 7.132, "c": 12.155}, "sites": [["Pd", "4g", 0, 0.3074, 0], ["Pd", "4i", 0, 0, 0.1528], ["Pd", "8l", 0, 0.2229, 0.337], ["Ga", "4j", 0.5, 0, 0.3167], ["Te", "2b", 0, 0.5, 0.5]]}}, "notes_on_the_results": {"notes": ["The formation energy is relative to fcc Pd (ferromagnetic in r²SCAN, unlike the real metal; the moments lower that metal by about 10 meV per Pd atom), α-Ga and trigonal Te.", "Another structure of this formula, one from Alexandria in space group C2/m, lies 33 meV per atom below the crystal. That structure has a formation energy of −0.447 eV per atom and 15.8 Å³ per atom, and is listed with 11 atoms in its primitive cell. On its own mesh of k-points, that structure's gap is zero in r²SCAN.", "No lower state came from starting with parallel spins."]}, "run_times": {"relaxation_and_ground_state": ["The learned potential PET-MAD, first guess at the structure, which DFT may not use (11 atoms): 12 s on 4 vCPUs (AMD EPYC).", "r²SCAN single point, 5 runs (11 atoms): from 15 s (192 k-points, light settings) to 34 s (192 k-points, spin-polarised, light settings) on 4 vCPUs (Intel Xeon), summing to 2.1 min.", "r²SCAN relaxation, 2 runs (11 atoms): 13 s (243 k-points, 5 steps) and 25 s (480 k-points, 4 steps) on 16 vCPUs (Intel Xeon).", "r²SCAN single point with band energies (11 atoms, 300 k-points, bands at 192 k-points): 12 s on 16 vCPUs (AMD EPYC).", "r²SCAN single point with density of states (11 atoms, 135 k-points, 1,080-point k-mesh for the density of states): 13 s on 16 vCPUs (Intel Xeon).", "r²SCAN+SOC single point with density of states (11 atoms, 135 k-points, 1,080-point k-mesh for the density of states): 49 s on 16 vCPUs (Intel Xeon).", "Together these used 39 vCPU-minutes."]}}